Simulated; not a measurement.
{"formula": "KZn4SbO7", "space_group": "P6_3mc", "property": "elastic stiffness", "method": {"name": "r²SCAN, from the stresses under strains of about 1% with the atoms relaxed, at 0 K", "program": "dft", "known_error": "In our tests of r²SCAN on semiconductors and insulators without moments, the bulk modulus was typically 6% from the measured one (167 crystals), and the shear modulus 4%, mostly too high (57)."}, "notes": ["The constants are the independent ones, in Voigt's notation, with x along a and y in the plane of a and b.", "The first three moduli are a polycrystal's, as Hill's means of Reuss's and Voigt's bounds, and they give the sound speeds and the Debye temperature. The hydrostatic bulk modulus is a single crystal's, in the limit of zero pressure. The minimum conductivity is Cahill's estimate of what vibrations alone would carry in the same solid fully disordered, at high temperature, and isn't the crystal's.", "An elastically stable crystal can still have unstable vibrations.", "The values leave out spin–orbit coupling.", "The remaining notes are on the crystal's structure and ground state.", "The gap of an oxide of Zn, Cd, In or tetravalent Sn in r²SCAN is often half the real one."], "values": {"bulk_modulus_GPa": 148, "shear_modulus_GPa": 51.6, "young_modulus_GPa": 139, "poisson_ratio": 0.34, "elastically_stable": true, "elastic_constants_GPa": {"C11": 221, "C12": 118, "C13": 106, "C33": 235, "C44": 46.0}, "density_g_per_cm3": 5.47, "hydrostatic_bulk_modulus_GPa": 148, "bulk_modulus_bounds_GPa": [148, 148], "shear_modulus_bounds_GPa": [51.2, 51.9], "universal_anisotropy_index": 0.07, "bulk_over_shear_modulus": 2.88, "young_moduli_along_x_y_z_GPa": [145, 145, 169], "linear_compressibilities_along_x_y_z_per_TPa": [2.25, 2.25, 2.23], "longitudinal_sound_speed_km_per_s": 6.3, "transverse_sound_speed_km_per_s": 3.07, "mean_sound_speed_km_per_s": 3.45, "debye_temperature_K": 443, "minimum_lattice_thermal_conductivity_W_per_m_K": 1.3}, "structure": {"cell": {"a": 6.134, "c": 9.957}, "sites": [["K", "2b", "1/3", "2/3", 0], ["Zn", "2a", 0, 0, 0.0693], ["Zn", "6c", 0.1733, 0.8267, 0.3153], ["Sb", "2b", "1/3", "2/3", 0.6271], ["O", "2a", 0, 0, 0.2643], ["O", "6c", 0.1783, 0.8217, 0.5111], ["O", "6c", 0.4883, 0.5117, 0.7419]], "relaxed_in": "r²SCAN", "starting_structure": "a measured one from the Crystallography Open Database"}, "ground_state": {"method": "r²SCAN", "program": "dft", "energy_above_hull_meV_per_atom": 0, "magnetic_order": "none"}, "run_times": {"this_property": ["r²SCAN relaxation in a fixed cell for the elastic constants, 5 runs (26 atoms, 75 k-points): from 14 s (3 steps) to 36 s (5 steps) on 16 vCPUs (AMD EPYC), summing to 1.9 min."]}}